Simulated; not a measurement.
{"formula": "FeV2O4", "space_group": "Fd-3m", "property": "the elastic constants, and the bulk, shear and Young's moduli", "method": {"name": "small strains, starting from the crystal as relaxed in rVV10", "program": "VASP 6.6.1", "run_in": "rVV10", "as_run": ["VASP strained the relaxed crystal, in rVV10."], "in_general": "The cell is strained slightly along each independent direction, its atoms are relaxed, and the elastic constants are read from the stresses, in the ground state's own method and magnetic order. The moduli are Hill's means for a dense polycrystal at 0 K. They say how a perfect crystal gives at first, and nothing of when it yields or breaks. Our DFT code, VASP or ABINIT gives the forces and stresses, and our own scripts fit the constants to them. Outside our DFT code they also relax the atoms, and they correct VASP's stress for its cutoff.", "caveats": ["The ground state's runs didn't search the filling of the open d or f shell, so a state of lower energy, perhaps with a gap, may have been missed."]}, "notes": ["VASP strained the relaxed crystal, in rVV10."], "values": {"bulk_modulus_in_GPa": 184, "shear_modulus_in_GPa": 41, "Young's_modulus_in_GPa": 113}, "structure": {"origin_choice": 2, "cell": {"a": 8.447}, "sites": [["Fe", "8a", 0.125, 0.125, 0.125], ["V", "16d", 0.5, 0.5, 0.5], ["O", "32e", 0.2588, 0.2588, 0.2588]], "relaxed_in": "rVV10", "starting_structure": "a measured one from the Crystallography Open Database"}, "notes_on_the_results": {"notes": ["Elastic constants in GPa (atoms relaxed under strains of about 2%): C₁₁ = 222, C₁₂ = 164, C₄₄ = 51.0.", "A polycrystal, by Hill's mean: bulk modulus 184 GPa, shear modulus 40.5 GPa, Young's modulus 113 GPa, Poisson's ratio 0.40."]}, "run_times": {"this_calculation": ["The learned potential PET-OMat, finite-difference Hessian to precondition DFT's relaxation, 3 runs (14 atoms): 8 s each on 4 vCPUs (Intel Xeon), summing to 24 s.", "VASP, rVV10 relaxation in a fixed cell for the elastic constants, 3 runs (14 atoms, 10×10×10 k-mesh, spin-polarised): from 10 min (2 steps) to 1.8 h (5 steps) on 16 vCPUs (Intel Xeon), summing to 3.4 h.", "Together these used 54 vCPU-hours."]}}